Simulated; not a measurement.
{"formula": "IOF3", "space_group": "P2_12_12_1", "property": "Raman spectrum", "method": {"name": "harmonic modes at Γ, from force constants by displacements in r²SCAN+rVV10, and Born charges and Raman tensors by perturbation theory in r²SCAN, with Placzek's formula for a powder's areas at 532 nm and 300 K, off resonance", "program": "The DFT code, with our own scripts for the modes, their symmetries and their areas", "known_error": "In our tests on 40 insulators, half of 110 measured Raman lines were met within 1.4%, and nine in ten within 7%; the line of largest area was the one that is measured strongest in 8 of 10 crystals (whose spectra we took from memory), and no efficiency was set against a measured one."}, "notes": ["Strongest means of largest area. Widths aren't calculated, and a narrow line may stand taller.", "Only a few kinds of bond are examined in naming a mode's motion, so it may also stretch others.", "Stability away from Γ wasn't calculated.", "The values leave out spin–orbit coupling.", "The remaining notes are on the crystal's structure and ground state.", "The gap of a halide in r²SCAN+rVV10 is typically 25 to 35% too narrow, by our tests.", "With spin–orbit coupling a gap in r²SCAN+rVV10 is usually too narrow, so it needn't be nearer the real one than the gap without."], "caution": "Some of these results are doubtful; see the notes after them.", "structure": {"cell": {"a": 4.954, "b": 5.37, "c": 11.132}, "sites": [["I", "4a", 0.1563, 0.0667, 0.0903], ["O", "4a", 0.1854, 0.6578, 0.5315], ["F", "4a", 0.0335, 0.2813, 0.2197], ["F", "4a", 0.038, 0.0081, 0.6839], ["F", "4a", 0.1787, 0.1222, 0.4611]], "relaxed_in": "r²SCAN+rVV10", "starting_structure": "a calculated one from the Materials Project"}, "values": {"lines_allowed_by_symmetry": 57, "strongest_line_cm-1": 601, "strongest_line_percent_of_area": 22, "strongest_line_efficiency_1e-9_per_cm_per_sr": 400, "total_efficiency_1e-9_per_cm_per_sr": 1800, "lines": [{"frequency_cm-1": 34, "symmetry": "A", "area_percent_of_strongest": null, "kinetic_energy_and_motion": "I 61%, F 28%"}, {"frequency_cm-1": 55, "symmetry": "B1", "area_percent_of_strongest": 1, "kinetic_energy_and_motion": "I 59%, F 28%"}, {"frequency_cm-1": 60, "symmetry": "A", "area_percent_of_strongest": 22, "kinetic_energy_and_motion": "F 69%, I 20%"}, {"frequency_cm-1": 61, "symmetry": "B3", "area_percent_of_strongest": 2, "kinetic_energy_and_motion": "F 69%, I 20%"}, {"frequency_cm-1": 64, "symmetry": "B2", "area_percent_of_strongest": 3, "kinetic_energy_and_motion": "I 56%, F 35%"}, {"frequency_cm-1": 81, "symmetry": "A", "area_percent_of_strongest": 65, "kinetic_energy_and_motion": "F 54%, I 38%"}, {"frequency_cm-1": 87, "symmetry": "B1", "area_percent_of_strongest": 2, "kinetic_energy_and_motion": "F 92%"}, {"frequency_cm-1": 91, "symmetry": "B2", "area_percent_of_strongest": "<1", "kinetic_energy_and_motion": "F 78%"}, {"frequency_cm-1": 93, "symmetry": "B3", "area_percent_of_strongest": 1, "kinetic_energy_and_motion": "F 48%, I 44%"}, {"frequency_cm-1": 100, "symmetry": "A", "area_percent_of_strongest": 15, "kinetic_energy_and_motion": "F 83%, I 16%"}, {"frequency_cm-1": 101, "symmetry": "B2", "area_percent_of_strongest": "<1", "kinetic_energy_and_motion": "F 85%"}, {"frequency_cm-1": 105, "symmetry": "B3", "area_percent_of_strongest": 1, "kinetic_energy_and_motion": "F 73%"}, {"frequency_cm-1": 121, "symmetry": "B1", "area_percent_of_strongest": "<1", "kinetic_energy_and_motion": "F 70%, O 17%"}, {"frequency_cm-1": 124, "symmetry": "B1", "area_percent_of_strongest": "<1", "kinetic_energy_and_motion": "F 59%, I 40%"}, {"frequency_cm-1": 125, "symmetry": "A", "area_percent_of_strongest": 8, "kinetic_energy_and_motion": "F 71%, O 18%"}, {"frequency_cm-1": 136, "symmetry": "B3", "area_percent_of_strongest": "<1", "kinetic_energy_and_motion": "F 59%, I 21%, O 20%"}, {"frequency_cm-1": 136, "symmetry": "A", "area_percent_of_strongest": 5, "kinetic_energy_and_motion": "F 58%, O 30%"}, {"frequency_cm-1": 137, "symmetry": "B2", "area_percent_of_strongest": 1, "kinetic_energy_and_motion": "F 70%, I 25%"}, {"frequency_cm-1": 164, "symmetry": "B2", "area_percent_of_strongest": "<1", "kinetic_energy_and_motion": "F 88%"}, {"frequency_cm-1": 166, "symmetry": "B3", "area_percent_of_strongest": "<1", "kinetic_energy_and_motion": "F 72%, O 25%"}, {"frequency_cm-1": 172, "symmetry": "A", "area_percent_of_strongest": 4, "kinetic_energy_and_motion": "F 76%, I 23%"}, {"frequency_cm-1": 175, "symmetry": "B1", "area_percent_of_strongest": 1, "kinetic_energy_and_motion": "F 86%"}, {"frequency_cm-1": 184, "symmetry": "B2", "area_percent_of_strongest": "<1", "kinetic_energy_and_motion": "F 69%, I 29%"}, {"frequency_cm-1": 185, "symmetry": "B3", "area_percent_of_strongest": "<1", "kinetic_energy_and_motion": "F 78%, I 21%"}, {"frequency_cm-1": 204, "symmetry": "B1", "area_percent_of_strongest": "<1", "kinetic_energy_and_motion": "F 82%"}, {"frequency_cm-1": 235, "symmetry": "A", "area_percent_of_strongest": 3, "kinetic_energy_and_motion": "F 93%"}, {"frequency_cm-1": 238, "symmetry": "B3", "area_percent_of_strongest": "<1", "kinetic_energy_and_motion": "F 91%"}, {"frequency_cm-1": 239, "symmetry": "B2", "area_percent_of_strongest": "<1", "kinetic_energy_and_motion": "F 76%, I 19%"}, {"frequency_cm-1": 243, "symmetry": "B1", "area_percent_of_strongest": 4, "kinetic_energy_and_motion": "F 62%, I 30%"}, {"frequency_cm-1": 248, "symmetry": "B2", "area_percent_of_strongest": 1, "kinetic_energy_and_motion": "F 77%, I 17%"}, {"frequency_cm-1": 255, "symmetry": "B1", "area_percent_of_strongest": "<1", "kinetic_energy_and_motion": "F 93%"}, {"frequency_cm-1": 264, "symmetry": "A", "area_percent_of_strongest": 2, "kinetic_energy_and_motion": "F 45%, O 37%, I 17%"}, {"frequency_cm-1": 271, "symmetry": "B3", "area_percent_of_strongest": "<1", "kinetic_energy_and_motion": "F 48%, O 43%"}, {"frequency_cm-1": 285, "symmetry": "A", "area_percent_of_strongest": 11, "kinetic_energy_and_motion": "F 44%, I 41%"}, {"frequency_cm-1": 288, "symmetry": "B3", "area_percent_of_strongest": 1, "kinetic_energy_and_motion": "F 51%, I 45%"}, {"frequency_cm-1": 349, "symmetry": "B1", "area_percent_of_strongest": "<1", "kinetic_energy_and_motion": "O 65%, F 25%"}, {"frequency_cm-1": 353, "symmetry": "B2", "area_percent_of_strongest": "<1", "kinetic_energy_and_motion": "O 66%, F 24%"}, {"frequency_cm-1": 370, "symmetry": "A", "area_percent_of_strongest": 2, "kinetic_energy_and_motion": "O 75%, F 17%"}, {"frequency_cm-1": 373, "symmetry": "B3", "area_percent_of_strongest": "<1", "kinetic_energy_and_motion": "O 74%, F 20%"}, {"frequency_cm-1": 435, "symmetry": "B2", "area_percent_of_strongest": "<1", "kinetic_energy_and_motion": "O 83%, F 16%"}, {"frequency_cm-1": 435, "symmetry": "B1", "area_percent_of_strongest": 2, "kinetic_energy_and_motion": "O 83%, F 15%"}, {"frequency_cm-1": 481, "symmetry": "B1", "area_percent_of_strongest": "<1", "kinetic_energy_and_motion": "F 74%, I 25%; stretches I–F"}, {"frequency_cm-1": 510, "symmetry": "A", "area_percent_of_strongest": 47, "kinetic_energy_and_motion": "F 86%; stretches I–F"}, {"frequency_cm-1": 510, "symmetry": "B2", "area_percent_of_strongest": 9, "kinetic_energy_and_motion": "F 98%; stretches I–F"}, {"frequency_cm-1": 522, "symmetry": "A", "area_percent_of_strongest": 17, "kinetic_energy_and_motion": "F 86%; stretches I–F"}, {"frequency_cm-1": 525, "symmetry": "B3", "area_percent_of_strongest": 5, "kinetic_energy_and_motion": "F 87%; stretches I–F"}, {"frequency_cm-1": 526, "symmetry": "B1", "area_percent_of_strongest": 8, "kinetic_energy_and_motion": "F 91%; stretches I–F"}, {"frequency_cm-1": 534, "symmetry": "B2", "area_percent_of_strongest": 6, "kinetic_energy_and_motion": "F 72%, I 22%; stretches I–F"}, {"frequency_cm-1": 549, "symmetry": "B3", "area_percent_of_strongest": 7, "kinetic_energy_and_motion": "F 87%; stretches I–F"}, {"frequency_cm-1": 574, "symmetry": "B1", "area_percent_of_strongest": 3, "kinetic_energy_and_motion": "F 88%; stretches I–F"}, {"frequency_cm-1": 601, "symmetry": "A", "area_percent_of_strongest": 100, "kinetic_energy_and_motion": "F 84%; stretches I–F"}, {"frequency_cm-1": 609, "symmetry": "B3", "area_percent_of_strongest": 1, "kinetic_energy_and_motion": "F 83%; stretches I–F"}, {"frequency_cm-1": 622, "symmetry": "B2", "area_percent_of_strongest": 3, "kinetic_energy_and_motion": "F 80%, I 19%; stretches I–F"}, {"frequency_cm-1": 712, "symmetry": "A", "area_percent_of_strongest": 69, "kinetic_energy_and_motion": "O 85%; stretches I–O"}, {"frequency_cm-1": 713, "symmetry": "B3", "area_percent_of_strongest": 1, "kinetic_energy_and_motion": "O 84%; stretches I–O"}, {"frequency_cm-1": 805, "symmetry": "B1", "area_percent_of_strongest": 5, "kinetic_energy_and_motion": "O 85%; stretches I–O"}, {"frequency_cm-1": 824, "symmetry": "B2", "area_percent_of_strongest": 4, "kinetic_energy_and_motion": "O 87%; stretches I–O"}], "optical_modes_by_where_symmetry_allows_them": {"Raman": "15A", "Raman and infrared": "14B1 + 14B2 + 14B3"}, "mean_electronic_permittivity": 2.96}, "ground_state": {"method": "r²SCAN+rVV10", "program": "dft", "energy_above_hull_meV_per_atom": 6, "magnetic_order": "none"}, "notes_on_the_results": {"notes": ["Its lines under 50 cm⁻¹ aren't counted among the strongest, in the shares or in the efficiencies. They lie close to the laser's own line, and their areas go nearly as the inverse square of an unsure frequency. As calculated, and in percent of the strongest line above 50 cm⁻¹, the area is 3 at 34 cm⁻¹.", "The line at 712 cm⁻¹ is 69% as strong as the strongest, so the calculation's error could make them change places.", "In the vibration at 601 cm⁻¹, with the largest move of an atom taken as 0.1 Å, the first-order changes of length include +0.03 Å for I–O (1.80 Å long) and +0.01 to +0.11 Å for I–F (1.88 to 1.94 Å long, and changing most at 1.88).", "For the three strongest lines above 50 cm⁻¹, the sites with at least 15% of the kinetic energy are: F2 (78%) in the A line at 601 cm⁻¹; O (85%) in the A line at 712 cm⁻¹; I (38%), F2 (25%) and F3 (19%) in the A line at 81 cm⁻¹. An element's sites are numbered in the structure's order.", "Polar modes are given at their transverse frequencies, with only the Raman area that is scattered within about 15 cm⁻¹ of those. Their longitudinal and oblique waves scatter at other frequencies, up to 848 cm⁻¹, and are left out of the lines, the total and the shares.", "The remaining notes are on the crystal's structure and ground state.", "Learned potentials relaxed some other structures of this formula and put them higher, and DFT didn't calculate them, so one may still be lower."]}, "run_times": {"this_property": ["r²SCAN+rVV10 finite-difference Γ-point phonons with their ground state (20 atoms, 32 k-points): 97 s on 16 vCPUs (AMD EPYC).", "r²SCAN DFPT permittivity and Born charges with their ground state (20 atoms, 32 k-points, further k-points of its own for the field's response): 19 s on 16 vCPUs (AMD EPYC).", "r²SCAN DFPT Raman tensors and χ⁽²⁾ with their ground state (20 atoms, 24 k-points, 40-point k-mesh for the density and further k-points of its own for the field's response): 66 s on 16 vCPUs (AMD EPYC).", "Together these used 49 vCPU-minutes."]}}